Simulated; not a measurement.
{"material": "amorphous In₅₈Sn₂₈Mg₁₄ oxide", "family": "amorphous oxide semiconductors", "design": {"base": "In", "second": "Mg", "second_percent": 14, "third": "Sn", "third_percent": 28, "fourth": null, "fourth_percent": 0}, "nominal_atomic_percent": {"In": 22.57, "Mg": 5.45, "O": 61.09, "Sn": 10.89}, "method": "One cell of this glass, which learned potentials quenched from the melt and DFT then relaxed. One cell's values scatter about the glass's. Springs kept the hot anions from pairing. So fast a quench leaves more disorder than a real glass has, and the composition may really crystallise or unmix. VASP then calculated the cells in r²SCAN+rVV10 at one k-point, without spin. A cell counts as relaxed if no force is over 0.15 eV/Å. A learned potential proposes how the ions follow a strain or a field, and directions in which it slides are pinned. That can leave one cell's modulus a fifth too high. The moduli are Voigt's averages, an upper bound. Neighbours are counted within 1.32 times the cation's usual distance to its three nearest anions, and their means are over the cations. The mean bond length averages each kind of bond's median. The formation energy is from the elements' crystals and molecules, whose runs had their own cutoff and k-meshes, with no correction. The electrons' responses are plain r²SCAN's. ε∞ is from our DFT code, by perturbation theory on a 3×3×3 mesh, with the cells as VASP had relaxed them. The ions' part of κ is VASP's, with Born charges from a finite field at one k-point. The spectrum is VASP's, of independent electrons on a 3×3×3 mesh, with the empty bands raised by HSE06's shift. Tauc's line is fitted where α is 30,000 to 200,000 per cm, and no gap is given where it ends well below the cells' lowest transitions. The index is at 633 nm, from our DFT code's ε∞, with that spectrum's dispersion.", "check_against_measurements": {"summary": "Against measurements on dense films and bulk glasses of oxides and oxynitrides, this method's mean error, and its root-mean-square error in a change, were: density 1% low and 5% (45 cases); Young's modulus 18% low and 21% (29 cases); index 1% high and 3% (34 cases); dielectric constant κ 3% low and 37% (76 cases); Tauc gap 13% low and 23% (31 cases, and 1 with no value). Over amorphous materials of all sorts, they were 1% high and 2% for 50 bond lengths, and 1% high and 13% for 53 coordination numbers. No formation energy or thermal conductivity was compared. Those cases had ε∞ from VASP's finite field at one k-point, so the index and κ with our DFT code's ε∞ haven't been compared with measurements.", "properties": {"density": {"bar": "met", "least_change_taken_as_resolved": "12%"}, "Young's modulus": {"bar": "missed, with an error in a change of 21% (23% among films), against a bar of 11% and 64% for predicting no change", "least_change_taken_as_resolved": "26%"}, "refractive index": {"bar": "missed, with an error in a change of 4.1% among films, against a bar of 3.5% and 19% for predicting no change", "least_change_taken_as_resolved": "7%"}, "dielectric constant κ": {"bar": "missed, with an error in a change of 37% (45% among films), against a bar of 15% and 90% for predicting no change", "least_change_taken_as_resolved": "57%"}, "mean bond length": {"bar": "missed, with an error in a change of 2.7% among films, against a bar of 2% and 22% for predicting no change", "least_change_taken_as_resolved": "4%"}, "mean coordination number": {"bar": "missed, with an error in a change of 13% (15% among films), against a bar of 10% and 69% for predicting no change", "least_change_taken_as_resolved": "17%"}}}, "atoms_in_the_cell": {"In": 22, "Mg": 5, "O": 60, "Sn": 11}, "density_g_per_cm3": 6.537, "youngs_modulus_gpa": 117.482, "mean_coordination": 5.605, "mean_bond_length_angstrom": 2.118, "formation_energy_ev_per_atom": -1.899, "static_dielectric_constant": 14.812, "refractive_index": 2.135, "bulk_modulus_gpa": 121.409, "shear_modulus_gpa": 43.878, "electronic_dielectric_constant": 4.309, "hse06_gap_between_levels_at_gamma_ev": 2.26, "failures": [], "structure_from_the_learned_potential": {"cubic_cell_side_angstrom": 10.778, "positions_angstrom": {"In": [[10.133, 2.868, 4.201], [1.382, 0.136, 2.562], [5.516, 4.291, 1.076], [9.092, 4.932, 9.777], [9.636, 1.889, 8.903], [8.042, 5.493, 3.435], [7.199, 10.276, 9.693], [6.866, 4.964, 7.027], [0.13, 9.375, 10.323], [5.59, 0.876, 1.599], [5.022, 5.835, 4.476], [1.794, 5.703, 4.868], [8.656, 7.785, 8.138], [8.578, 0.167, 3.374], [5.874, 6.976, 9.782], [5.379, 8.535, 6.965], [10.246, 10.556, 6.337], [0.024, 8.09, 3.577], [2.985, 4.651, 9.547], [5.647, 8.502, 2.217], [2.782, 6.459, 1.761], [2.502, 0.311, 7.169]], "Mg": [[6.443, 2.862, 3.974], [7.862, 8.22, 4.891], [1.018, 3.283, 7.494], [8.521, 2.644, 1.093], [2.791, 8.569, 5.003]], "O": [[9.486, 9.449, 4.656], [4.036, 9.841, 5.897], [7.55, 5.95, 8.804], [7.928, 1.407, 10.283], [7.277, 3.908, 10.682], [5.408, 6.477, 6.512], [9.943, 3.851, 8.094], [10.282, 9.013, 7.888], [8.258, 6.71, 6.3], [1.751, 9.16, 3.505], [7.014, 9.597, 6.079], [4.734, 2.182, 3.17], [1.658, 5.402, 0.267], [4.568, 5.554, 10.49], [0.091, 0.687, 10.086], [6.274, 4.603, 2.998], [8.89, 7.283, 3.193], [0.113, 6.874, 5.455], [3.137, 0.155, 9.133], [2.028, 10.156, 0.584], [8.537, 4.341, 5.167], [5.428, 10.051, 0.186], [10.393, 8.972, 1.585], [2.521, 4.592, 7.478], [2.445, 1.224, 4.109], [3.254, 4.209, 4.775], [0.636, 1.361, 7.226], [4.793, 10.26, 3.011], [3.375, 6.916, 3.829], [7.368, 1.728, 2.466], [6.791, 7.19, 0.889], [9.237, 4.026, 2.533], [1.689, 8.338, 9.381], [6.211, 1.266, 5.069], [1.413, 9.558, 6.295], [5.076, 2.36, 0.17], [8.746, 0.289, 7.869], [0.904, 6.255, 2.793], [10.441, 6.376, 8.116], [3.676, 4.56, 2.074], [10.106, 3.428, 0.091], [8.822, 8.864, 10.179], [5.722, 4.017, 5.544], [4.319, 8.081, 8.812], [8.94, 1.305, 5.271], [7.473, 2.872, 7.661], [3.935, 7.975, 1.017], [10.334, 1.171, 2.836], [7.565, 9.564, 2.135], [2.008, 2.844, 9.262], [1.004, 3.658, 2.987], [3.785, 1.721, 6.372], [6.349, 7.336, 3.861], [2.572, 7.127, 6.381], [6.019, 0.715, 8.33], [9.586, 6.203, 0.606], [2.387, 1.775, 1.47], [5.041, 3.859, 8.369], [6.792, 8.537, 8.596], [0.457, 4.079, 5.667]], "Sn": [[1.984, 1.27, 10.397], [3.497, 9.208, 10.231], [1.088, 7.817, 7.469], [0.12, 4.785, 1.482], [2.882, 2.999, 3.047], [4.365, 0.632, 4.616], [7.257, 0.854, 6.665], [4.044, 3.653, 6.613], [8.645, 7.982, 1.25], [6.326, 2.527, 9.331], [9.837, 5.361, 6.411]]}}, "structure_relaxed_by_dft": {"cubic_cell_side_angstrom": 10.766, "positions_angstrom": {"In": [[10.137, 2.852, 4.202], [1.391, 0.136, 2.559], [5.512, 4.296, 1.073], [9.074, 4.927, 9.767], [9.627, 1.887, 8.895], [8.056, 5.468, 3.431], [7.187, 10.263, 9.683], [6.87, 4.952, 7.012], [0.122, 9.366, 10.317], [5.587, 0.88, 1.595], [5.022, 5.827, 4.457], [1.803, 5.699, 4.865], [8.642, 7.779, 8.13], [8.565, 0.164, 3.37], [5.86, 6.97, 9.768], [5.369, 8.514, 6.952], [10.233, 10.538, 6.332], [0.017, 8.079, 3.576], [2.978, 4.657, 9.527], [5.622, 8.496, 2.224], [2.773, 6.458, 1.759], [2.503, 0.31, 7.155]], "Mg": [[6.448, 2.86, 3.971], [7.852, 8.206, 4.891], [1.018, 3.276, 7.474], [8.516, 2.637, 1.093], [2.798, 8.562, 4.988]], "O": [[9.475, 9.436, 4.654], [4.04, 9.831, 5.885], [7.538, 5.947, 8.792], [7.916, 1.403, 10.279], [7.272, 3.905, 10.671], [5.405, 6.453, 6.508], [9.93, 3.853, 8.074], [10.273, 9.001, 7.88], [8.256, 6.7, 6.295], [1.747, 9.146, 3.5], [7.015, 9.582, 6.083], [4.737, 2.192, 3.167], [1.653, 5.393, 0.261], [4.557, 5.554, 10.478], [0.092, 0.684, 10.072], [6.275, 4.607, 2.997], [8.864, 7.276, 3.2], [0.118, 6.866, 5.46], [3.136, 0.16, 9.119], [2.027, 10.147, 0.588], [8.534, 4.33, 5.174], [5.408, 10.041, 0.178], [10.374, 8.956, 1.589], [2.509, 4.604, 7.458], [2.439, 1.229, 4.108], [3.254, 4.201, 4.767], [0.631, 1.358, 7.217], [4.77, 10.258, 2.999], [3.376, 6.916, 3.818], [7.366, 1.731, 2.465], [6.768, 7.176, 0.897], [9.235, 4.001, 2.534], [1.69, 8.331, 9.38], [6.213, 1.253, 5.053], [1.415, 9.546, 6.286], [5.062, 2.361, 0.167], [8.738, 0.28, 7.869], [0.893, 6.245, 2.794], [10.441, 6.369, 8.121], [3.68, 4.572, 2.077], [10.1, 3.418, 0.084], [8.806, 8.843, 10.17], [5.723, 3.999, 5.534], [4.3, 8.076, 8.794], [8.93, 1.303, 5.267], [7.469, 2.87, 7.655], [3.924, 7.972, 1.013], [10.331, 1.158, 2.844], [7.544, 9.561, 2.123], [2.003, 2.846, 9.243], [1.007, 3.647, 2.976], [3.785, 1.725, 6.366], [6.318, 7.364, 3.878], [2.586, 7.124, 6.371], [6.007, 0.717, 8.316], [9.56, 6.188, 0.622], [2.398, 1.785, 1.46], [5.024, 3.849, 8.367], [6.778, 8.527, 8.588], [0.467, 4.071, 5.653]], "Sn": [[1.984, 1.274, 10.381], [3.494, 9.206, 10.219], [1.1, 7.808, 7.469], [0.122, 4.777, 1.477], [2.886, 3.0, 3.037], [4.362, 0.638, 4.609], [7.252, 0.85, 6.657], [4.042, 3.658, 6.605], [8.619, 7.97, 1.254], [6.315, 2.524, 9.321], [9.841, 5.35, 6.415]]}}, "run_times": ["r²SCAN response to a field in our DFT code, 4 runs (98 to 103 atoms): 26 to 33 s each on one H100."]}